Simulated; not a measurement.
{"formula": "La2ZnVO6", "space_group": "P2_1/c", "property": "band gap", "method": {"name": "HSE06, without phonons or spin–orbit coupling", "program": "dft", "known_error": "In our tests on seven magnetic oxides of Ti or V, HSE06's gap was 0.9 to 2.2 eV wider than the measured one."}, "notes": ["Whether the gap is direct is judged in the zone of the magnetic cell, which is twice as large as the crystal's primitive cell and folds its bands.", "Excitations within a partly filled d shell can absorb light far below this gap.", "The remaining notes are on the crystal's structure and ground state.", "r²SCAN+U can choose the wrong magnetic order, or give one to a crystal that really has none.", "A U can give moments to a compound with one d electron that really has none, as it does the metal SrVO₃, and VO₂, whose ions really pair."], "values": {"band_gap_eV": 2.89, "gap_type": "direct", "least_direct_gap_eV": 2.89, "sizes_of_the_largest_moments_within_atomic_spheres_μB": {"V": 0.77}}, "structure": {"cell": {"a": 5.573, "b": 5.636, "c": 9.528, "beta": 125.62}, "sites": [["La", "4e", 0.2385, 0.0376, 0.7495], ["Zn", "2a", 0, 0, 0], ["V", "2d", 0.5, 0, 0.5], ["O", "4e", 0.1792, 0.2063, 0.4587], ["O", "4e", 0.2502, 0.7199, 0.4561], ["O", "4e", 0.342, 0.015, 0.2651]], "relaxed_in": "r²SCAN+U (U = 1 eV on V)", "starting_structure": "a calculated one from the Alexandria database"}, "ground_state": {"method": "r²SCAN+U", "program": "dft", "energy_above_hull_meV_per_atom": 1, "band_gap_eV": 1.3, "magnetic_order": "antiferromagnetic"}, "run_times": {"this_property": ["HSE06 single point (40 atoms, 16 k-points, spin-polarised): 57 s on 32 vCPUs (AMD EPYC)."]}}